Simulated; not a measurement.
{"formula": "Rb2KCdH5", "space_group": "I4/mcm", "property": "refractive index and optical absorption", "method": {"name": "r²SCAN by independent particles, moved to HSE06's gap, without excitons, local fields, phonons or spin–orbit coupling", "program": "dft", "known_error": "In our tests on 54 crystals with direct gaps over 1.2 eV, it missed the refractive index measured below the gap by 3% on average, while Abbe numbers were about a quarter too high, and absorption near the edge was often only half the measured."}, "notes": ["The remaining notes are on the crystal's structure and ground state.", "The gap in r²SCAN is typically 20 to 30% too narrow, by our tests."], "values": {"refractive_index_at_long_wavelengths": 1.7, "electronic_permittivity": 2.89, "refractive_index_at_589_nm": 1.75, "refractive_index_at_589_nm_by_polarisation": {"across c": 1.74, "along c": 1.76}, "birefringence_at_long_wavelengths": 0.018, "birefringence_at_589_nm": 0.022, "abbe_number": 21, "onset_of_direct_absorption_at_1_per_μm_eV": 4.33, "onset_above_band_gap_eV": 0.15, "onset_of_direct_absorption_at_10_per_μm_eV": 5.11, "direct_absorption_at_589_nm_per_μm": 0, "efficiency_of_an_ideal_solar_cell_0.5_μm_thick_by_direct_absorption_percent": 0.0}, "structure": {"cell": {"a": 7.887, "c": 12.005}, "sites": [["Rb", "8h", 0.1796, 0.6796, 0], ["K", "4a", 0, 0, 0.25], ["Cd", "4b", 0, 0.5, 0.25], ["H", "4c", 0, 0, 0], ["H", "16l", 0.1312, 0.6312, 0.3407]], "relaxed_in": "r²SCAN", "starting_structure": "a calculated one from the Alexandria database"}, "ground_state": {"method": "r²SCAN", "program": "dft", "energy_above_hull_meV_per_atom": 14, "magnetic_order": "none"}, "notes_on_the_results": {"notes": ["Every transition is moved up by 0.53 eV, which makes the least direct gap 4.18 eV, as in HSE06. That is also its band gap.", "The transition across r²SCAN's least direct gap, at Γ, is weak: its Kane energy 2|p|²/m is 0.80 eV, as a mean over polarisations (0.00 across c and 2.4 along c). The first transition at that point whose mean Kane energy is 1 eV or more lies 0.24 eV higher.", "Some polarisation reaches 1 per μm at 4.20 eV, and at 4.36 eV all of them do, a spread of 0.15 eV. By axis, it is first reached at 4.36 eV across c and 4.20 eV along c.", "Up to 11 eV, the mean ε₂, smoothed by 0.1 eV, has peaks of 5.9 at 6.0 eV and 1.3 at 9.2 eV.", "The onsets share the error of HSE06's gap. In our tests on crystals other than halides to which it gave 4 to 6 eV, HSE06 missed 14 measured band gaps by 0.4 eV on average, nearly always too narrow, and 28 edges of absorption by as much, either way."]}, "run_times": {"this_property": ["HSE06 single point with band energies (18 atoms, 16 k-points, bands at 3 k-points): 13 s on 16 vCPUs (Intel Xeon).", "r²SCAN single point with independent-particle optics (18 atoms, 75 k-points, 124 bands, k·p interpolation between the k-points): 55 s on 4 vCPUs (Intel Xeon).", "r²SCAN single point with independent-particle optics (18 atoms, 75 k-points, 1 k-point for the optics, 38 empty bands): 16 s on 4 vCPUs (Intel Xeon).", "Together these used 8.2 vCPU-minutes."]}}